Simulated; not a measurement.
{"formula": "AgC3O5N5", "space_group": "P2_1/c", "property": "doping limits", "method": {"name": "r²SCAN supercells of the charged native defects, at one k-point, corrected for their size, and set against HSE06's band edges", "program": "VASP 6.6.1, with our DFT code for the band edges and the permittivity, and pydefect 0.10.1 for the correction", "known_error": "Where two crystals' limits differed by 0.75 eV or more, the one with the lower value had reached the higher measured carrier density in 26 of 26 p-type pairs, mostly against three oxides, and 36 of 47 n-type ones, and in wide gaps the limits can be too hopeful by 0.7 eV or more."}, "notes": ["A limit is the Fermi level at which the first of these native defects costs nothing, and says nothing of whether a dopant dissolves or is shallow.", "The remaining notes are on the crystal's structure and ground state.", "r²SCAN puts Cu's and Ag's filled d levels too high, so such a compound's gap is typically 0.8 to 1.5 eV too narrow, and can close."], "structure": {"cell": {"a": 10.09, "b": 5.091, "c": 14.322, "beta": 103.53}, "sites": [["Ag", "4e", 0.1285, 0.1582, 0.1314], ["C", "4e", 0.2149, 0.5266, 0.3564], ["C", "4e", 0.3201, 0.1505, 0.8413], ["C", "4e", 0.4531, 0.2052, 0.9017], ["O", "4e", 0.0546, 0.66, 0.7954], ["O", "4e", 0.0969, 0.6635, 0.4681], ["O", "4e", 0.1786, 0.6768, 0.2042], ["O", "4e", 0.2292, 0.1791, 0.9966], ["O", "4e", 0.4241, 0.0526, 0.2781], ["N", "4e", 0.1456, 0.6885, 0.2831], ["N", "4e", 0.1771, -0.008, 0.9428], ["N", "4e", 0.3056, 0.1994, 0.2656], ["N", "4e", 0.4714, 0.5977, 0.5139], ["N", "4e", 0.4882, 0.6112, 0.1387]], "relaxed_in": "r²SCAN", "starting_structure": "a measured one from the Crystallography Open Database"}, "values": {"host_band_gap_eV": 2.69, "p_type_limit_above_valence_band_eV": null, "n_type_limit_below_conduction_band_eV": null, "growth_for_these_limits": "the only one that competing phases leave"}, "ground_state": {"method": "r²SCAN", "program": "our DFT code", "energy_above_hull_meV_per_atom": 906, "magnetic_order": "none"}, "notes_on_the_results": {"notes": ["The limits are from vacancies of Ag, C, O and N; the vacancy of a whole C₆N₁₀O₁₀ group; interstitial Ag, C, O and N; the antisites Ag on C, Ag on O, Ag on N, C on Ag, C on O, C on N, O on Ag, O on C, O on N, N on Ag, N on C and N on O. Of the sites of O and N, only three each were calculated. Net charges are in brackets, with any spin. The elements' usual charges are no guide here, so each is taken with its electrons paired at growing charges of both signs, up to one that is too great for it, and beyond 4 only as far as its ions' full charges lead. Unpaired electrons are tried where one of those states has a level for them. A listed state needn't be the defect's stable one anywhere in the gap, and at a high charge may include carriers that the host traps beside it. A defect that rebuilds its bonds in a way that wasn't calculated may cost less, which would make a limit too hopeful. No group was calculated as an interstitial. The supercell has 112 atoms, and its images lie 10.2 Å apart. There, at one mean-value k-point, away from Γ, VASP relaxed 360 defect structures with PBEsol, and then, with r²SCAN, each defect's best at each charge that it held. A relaxation stops, often at its first step in the second functional, once it is predicted to gain under 4 meV more in the first or 8 meV in the second, and that gain is counted. One that runs out of steps may have up to 50 meV left. The size correction (after Kumagai and Oba) uses a static permittivity of 4.0 to 5.4 by axis.", "Aligned by the mean electrostatic potential, HSE06's valence-band top lies 0.76 eV below r²SCAN's, and its conduction-band bottom 0.48 eV above r²SCAN's, whose gap is 1.46 eV with the supercell's settings. The chemical potentials are bounded by the crystal's competing phases, calculated in our DFT code with r²SCAN at 0 K, and by N₂ and O₂ at 1000 K and 1 bar, with free energies from CODATA and the NIST-JANAF tables. Any lower form of its own formula is ignored. These energies put the crystal 900 meV per atom above its competing phases of other formulas, so it is taken as level with them, which narrows the chemical potentials' range or fixes them. No growth is in equilibrium with so unstable a crystal. Its own atoms' chemical potentials are on average 0.90 eV higher than those that are used, and one element's may be many times that, which could shift a limit either way. By that average the C₆N₁₀O₁₀ vacancy, which sets the p-type limit, would cost 23.4 eV more. So that limit doesn't count as a value, by any hybrid's band edges.", "p-type limit, only for information: 12.78 eV, counted from the valence-band top into the gap. With the Fermi level there, the C₆N₁₀O₁₀ vacancy (2+) costs nothing. This is with chemical potentials, counted from the elements at 0 K, of 0.00 eV for Ag, 0.00 eV for C, −2.05 eV for O and 0.00 eV for N, in equilibrium with elemental Ag, elemental C and solid CO₂ from the Materials Project. By these energies the crystal can't form from N₂ and O₂ at 1000 K and 1 bar (−1.03 eV for N and −1.10 eV for O).", "In that growth, with the Fermi level at the valence-band top, the formation energies, in the order in which the donors would pin it, are −25.57 eV for the C₆N₁₀O₁₀ vacancy (2+), −2.34 eV for Ag on O (+), −2.14 eV for C on N (+), −1.87 eV for the O vacancy (+, spin 1/2), −1.43 eV for interstitial C (+, spin 1/2), −0.97 eV for interstitial Ag (+), −1.27 eV for interstitial C (2+), −0.62 eV for C on O (+, spin 1/2), 0.01 eV for Ag on C (+), 0.21 eV for N on O (+), 0.31 eV for N on C (+), 0.34 eV for interstitial N (+), 0.77 eV for Ag on N (+, spin 1/2), 1.09 eV for C on Ag (+), 2.45 eV for O on C (2+), 1.34 eV for the N vacancy (+), 1.63 eV for O on N (+), 3.35 eV for interstitial O (2+), 2.35 eV for O on C (+, spin 1/2) and 2.56 eV for interstitial O (+, spin 1/2). Where a defect costs more at a greater charge, by these energies it never takes that charge with the Fermi level in the gap. For a lower form of O on C (2+) there is only a rough estimate from PBEsol, by which it would pin the Fermi level later. Around the C₆N₁₀O₁₀ vacancy (2+), its 3 nearest N (at first 3.60 to 4.35 Å away) move about 0.05 Å outwards, its nearest C (at first 3.95 Å away) moves by under 0.05 Å on average, its 3 nearest O (at first 4.00 to 4.26 Å away) move about 0.1 Å inwards, and its nearest Ag (at first 4.05 Å away) moves about 0.2 Å outwards, counted from where the group's middle was.", "n-type limit: not settled, since a calculation gave no energy for the C vacancy (2−), interstitial O (2−), interstitial O (4−), C on Ag (−) and C on Ag (3−), which might pin first. The structures that did settle put it at 2.78 eV or more, counted from the conduction-band bottom into the gap. With the Fermi level at that value, C on N (−) costs nothing. This is in the same growth.", "In that growth, with the Fermi level at the conduction-band bottom, the formation energies, in the order in which the acceptors would pin it, are −2.78 eV for C on N (−), −1.96 eV for N on O (−), −1.73 eV for C on O (−, spin 1/2), −1.79 eV for C on O (2−), −0.19 eV for Ag on C (−), −0.02 eV for O on N (−), 0.01 eV for the Ag vacancy (−), 0.23 eV for the N vacancy (−), 0.61 eV for Ag on O (−), 0.97 eV for N on C (−), 1.47 eV for N on Ag (−, spin 1/2), 3.28 eV for N on Ag (2−), 1.77 eV for interstitial N (−) and 1.80 eV for O on Ag (−). Where a defect costs more at a greater charge, by these energies it never takes that charge with the Fermi level in the gap. For O on C (2−) there is only a rough estimate from PBEsol, by which it would pin the Fermi level later. C on N (−) has 2 O at 1.27 Å and 1 C at 1.48 Å, where N had 2 O at 1.25 Å and 1 C at 1.39 Å.", "HSE06 often falls short in a gap this wide. DD-RSH-CAM, a hybrid whose exact exchange follows the crystal's screening in r²SCAN, puts the band edges 4.5 eV apart, by our DFT code and without spin–orbit coupling. In oxides that is often 0.5 eV or more too wide. With its edges in place of HSE06's, the same defects would give a p-type limit of 13.90 eV. In our tests on four oxides and nitrides, published n-type limits lay within about 0.2 eV of DD-RSH-CAM's, and three p-type ones between the two hybrids'.", "The Ag vacancy (+), the C vacancy (2+), the C vacancy (+), the O vacancy (2+), the N vacancy (3+), the N vacancy (2+), the C₆N₁₀O₁₀ vacancy (4+), the C₆N₁₀O₁₀ vacancy (3+), interstitial Ag (3+), interstitial Ag (2+), interstitial C (4+), interstitial C (3+), interstitial O (4+), interstitial O (3+), interstitial N (3+), interstitial N (2+), Ag on C (3+), Ag on C (2+), Ag on O (3+), Ag on O (2+), Ag on N (2+), C on Ag (3+), C on O (2+), C on N (3+), C on N (2+), O on Ag (+), O on C (4+), O on C (3+), O on N (3+), O on N (2+), N on Ag (2+), N on Ag (+), N on C (3+), N on C (2+), N on O (3+) and N on O (2+) are left out, since each doesn't hold that charge here, and takes electrons from the valence band or from distant atoms. The Ag vacancy (3−), the Ag vacancy (2−), the C vacancy (4−), the C vacancy (3−), the O vacancy (2−), the O vacancy (−), the N vacancy (3−), the N vacancy (2−), the C₆N₁₀O₁₀ vacancy (2−), interstitial Ag (−), interstitial Ag (3−), interstitial Ag (2−), interstitial C (2−), interstitial C (−), interstitial N (3−), interstitial N (2−), Ag on C (3−), Ag on C (2−), Ag on O (3−), Ag on O (2−), Ag on N (2−), Ag on N (−), C on O (4−), C on O (3−), C on N (3−), C on N (2−), O on Ag (3−), O on Ag (2−), O on C (4−), O on N (3−), O on N (2−), N on Ag (4−), N on Ag (3−), N on C (3−), N on C (2−), N on O (3−) and N on O (2−) are left out, since each doesn't hold that charge here, and gives electrons to the conduction band or to distant atoms. O on C (3−) is left out, since it gave no energy, so a limit may in truth lie deeper in the gap. Whether a defect holds a charge was tested only in PBEsol or r²SCAN, so a state that is left out might be held with the Fermi level between r²SCAN's band edge and HSE06's. One of the runs for each of the C vacancy (2+), the N vacancy (+), the N vacancy (3+), interstitial C (2+), interstitial C (4+), interstitial N (+), interstitial N (3+), Ag on C (+), Ag on C (3+), Ag on N (2+), C on Ag (+), C on Ag (3+), C on N (+), O on C (2+), O on C (4+), O on N (+), O on N (3+), the C vacancy (4−), the N vacancy (−), interstitial C (2−), interstitial N (−), interstitial N (3−), Ag on C (−), Ag on C (3−), Ag on N (2−), C on O (2−), C on O (4−), O on Ag (3−), O on C (2−), O on C (4−), O on N (−), O on N (3−), N on Ag (2−), N on C (−) and N on O (−) gave no usable energy, so a cheaper form may have been missed. A hole or an electron in a wide orbital that is made of a band's own states is taken to move with that band's edge from r²SCAN to HSE06. The formation energies above include that change, which is 0.76 eV for Ag on N (+, spin 1/2), 1.51 eV for O on N (+), 0.96 eV for interstitial N (−) and 1.92 eV for N on Ag (2−)."]}, "run_times": {"this_property": ["Our DFT code, r²SCAN single point (56 atoms, 18 k-points): 10 s on 16 vCPUs (AMD EPYC).", "Our DFT code, HSE06 single point with band energies (56 atoms, 18 k-points, bands at 4 k-points): 7.4 min on 32 vCPUs (AMD EPYC).", "Our DFT code, r²SCAN single point with band energies (56 atoms, 30 k-points, bands at 4 k-points): 18 s on 16 vCPUs (AMD EPYC).", "Our DFT code, r²SCAN DFPT Γ-point phonons, permittivity and Born charges with their ground state (56 atoms, 36 k-points, further k-points of its own for the field's response): 6.7 min on 16 vCPUs (AMD EPYC).", "pydefect, finite-size charge corrections, 310 runs: 2 to 5 s each on 4 vCPUs, summing to 11 min.", "Our DFT code, r²SCAN DFPT permittivity and Born charges with their ground state (56 atoms, 36 k-points, further k-points of its own for the field's response): 2.0 min on 16 vCPUs (AMD EPYC).", "Our DFT code, RPA@r²SCAN dielectric matrix at one q-point with its ground state (56 atoms, 2 k-points, 2,984 empty bands, 100 eV screening cutoff): 6.3 min on 16 vCPUs (AMD EPYC).", "Our DFT code, DD-RSH-CAM single point (56 atoms, 18 k-points): 6.3 min on 32 vCPUs (Intel Xeon).", "Our DFT code, DD-RSH-CAM's screened stand-in single point with band energies (56 atoms, 18 k-points, bands at 4 k-points): 8.6 min on 32 vCPUs (AMD EPYC).", "Its runs, timed or not, include those on the perfect crystal, and any on an element, but not those behind its hull of competing phases."]}}